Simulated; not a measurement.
{"formula": "Y4PtInGe4", "space_group": "C2/m", "property": "electric field gradients and quadrupole couplings", "method": {"name": "r²SCAN", "program": "dft", "known_error": "These runs use the DFT code's usual PAW data, as the ground state did."}, "notes": ["The gradients are for atoms at rest. Vzz is the tensor's principal value of largest size. A coupling is the size of eQVzz/h, for the isotope's tabulated quadrupole moment Q (Stone, IAEA, INDC(NDS)-0833, 2021). A site's number counts its element's sites in the structure's order.", "Spin–orbit coupling is left out, which can move the gradients at and beside Pt and In. In our tests it moved some heavy elements' by next to nothing, and Bi's in Bi₂Se₃ by over half.", "We haven't compared a gradient at Pt with measurement, so the known error doesn't cover it.", "The gradients are those of the magnetic state, whose order, uneven filling of the orbitals or slight distortion can give a site a gradient or an asymmetry that the structure's symmetry forbids. Where it makes a site's atoms differ, the largest is given. An NQR line leaves out the hyperfine field of that order, which would split it."], "caution": "Some of these results are doubtful; see the notes after them.", "values": {"sites": {"Y1": {"Vzz_1e21_V_per_m2": 2.35, "asymmetry": 0.16}, "Y2": {"Vzz_1e21_V_per_m2": 2.18, "asymmetry": 0.02}, "Y3": {"Vzz_1e21_V_per_m2": -1.76, "asymmetry": 0.15}, "Y4": {"Vzz_1e21_V_per_m2": 4.4, "asymmetry": 0.97}, "Pt": {"Vzz_1e21_V_per_m2": 13.4, "asymmetry": 0.48, "Vzz_axis": "towards a neighbouring Ge"}, "In1": {"Vzz_1e21_V_per_m2": -10.7, "asymmetry": 0.01, "isotope": "115In", "quadrupole_coupling_size_MHz": 201, "highest_NQR_line_MHz": 33.4}, "In2": {"Vzz_1e21_V_per_m2": 5.71, "asymmetry": 0.99, "isotope": "115In", "quadrupole_coupling_size_MHz": 107, "highest_NQR_line_MHz": 16.3}, "Ge1": {"Vzz_1e21_V_per_m2": -10.6, "asymmetry": 0.36, "isotope": "73Ge", "quadrupole_coupling_size_MHz": 50.0, "highest_NQR_line_MHz": 8.24}, "Ge2": {"Vzz_1e21_V_per_m2": 10.6, "asymmetry": 0.9, "isotope": "73Ge", "quadrupole_coupling_size_MHz": 50.4, "highest_NQR_line_MHz": 7.82}, "Ge3": {"Vzz_1e21_V_per_m2": -7.82, "asymmetry": 0.56, "isotope": "73Ge", "quadrupole_coupling_size_MHz": 37.0, "highest_NQR_line_MHz": 6.02}, "Ge4": {"Vzz_1e21_V_per_m2": 11.2, "asymmetry": 0.29, "isotope": "73Ge", "quadrupole_coupling_size_MHz": 52.9, "highest_NQR_line_MHz": 8.75}}}, "structure": {"cell": {"a": 20.273, "b": 4.286, "c": 10.413, "beta": 105.6}, "sites": [["Y", "4i", 0.278, 0, 0.1516], ["Y", "4i", 0.3681, 0, 0.5], ["Y", "4i", 0.3724, 0, 0.8582], ["Y", "4i", 0.4622, 0, 0.2259], ["Pt", "4i", 0.2399, 0, 0.6431], ["In", "2a", 0, 0, 0], ["In", "2c", 0, 0, 0.5], ["Ge", "4i", 0.0676, 0, 0.2865], ["Ge", "4i", 0.127, 0, 0.7005], ["Ge", "4i", 0.1413, 0, 0.9547], ["Ge", "4i", 0.1996, 0, 0.3713]], "relaxed_in": "r²SCAN", "starting_structure": "a guess, made by putting other elements into another crystal's structure, and relaxing or resizing it with learned potentials"}, "ground_state": {"method": "r²SCAN", "program": "dft", "energy_above_hull_meV_per_atom": 0, "magnetic_order": "ferromagnetic", "kind_of_order_is_decided_in_this_method": false}, "notes_on_the_results": {"notes": ["By Löwdin's projections in the DFT code, Pt's d orbitals hold 8.96 electrons, and dxy + dx²−y² − (dxz + dyz)/2 − dz² is −0.04, with z along the axis of Vzz. These counts move charge from anions to cations, so they compare only between sites with like neighbours, and to about 0.03 electron. A positive imbalance makes Vzz more positive, but uneven p orbitals, which aren't counted, often outweigh it.", "The gradient at Pt is what is left of large parts that cancel.", "At Y1, Y2, Y3, Y4, In1, In2, Ge1, Ge2, Ge3 and Ge4, a coarser mesh of k-points may change the gradient by up to a quarter, or by 0.04 × 10²¹ V/m² where it is small.", "Where the asymmetry is near 1, Vzz's sign and axis say little.", "The remaining notes are on the crystal's structure and ground state.", "The magnetic order is undecided, since no order with opposed spins was tried. DFT often gives a metal weak moments that the real one lacks, so this one's may not be real."]}, "run_times": {"this_property": ["r²SCAN single point with electric field gradients (20 atoms, 450 k-points, spin-polarised): 5.8 min on 16 vCPUs (Intel Xeon).", "r²SCAN single point with electric field gradients on a coarser k-mesh as a check (20 atoms, 192 k-points, spin-polarised): 3.5 min on 16 vCPUs (Intel Xeon).", "r²SCAN single point (20 atoms, 192 k-points, spin-polarised): 60 s on 16 vCPUs (AMD EPYC).", "Together these used 2.8 vCPU-hours."]}}